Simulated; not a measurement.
{"formula": "LaSi3N5", "space_group": "P2_12_12_1", "property": "effective masses", "method": {"name": "r²SCAN without spin–orbit coupling or phonons, as the bare bands' conductivity masses, averaged over each edge's carriers at 300 K", "program": "The DFT code and BoltzTraP2 26.3.1", "known_error": "We have no test on bands as narrow as its electrons', whose masses depend strongly on the functional, and whose real carriers often hop as small polarons, while in our tests the holes' masses of nine semiconductors were 13% off HSE06's."}, "notes": ["A carrier's mass is the harmonic mean over directions.", "The distance to the next band is the least at one k-point, among the states within 0.1 eV of the edge.", "Coordinates of k are in the reciprocal axes of the conventional cell.", "The remaining notes are on the crystal's structure and ground state.", "The gap in r²SCAN is typically 20 to 30% too narrow, by our tests."], "values": {"electron_mass_mₑ": 3.7, "electron_masses_by_direction_mₑ": {"along a": 2.5, "along b": 3.5, "along c": 8.2}, "electron_density_of_states_mass_mₑ": 4.5, "effective_density_of_conduction_states_at_300_K_per_cm3": 2.4e+20, "conduction_bottom_at": "zone-boundary point k = (0, 0.5, 0)", "distance_to_the_next_conduction_band_eV": 0.0, "hole_mass_mₑ": 2.9, "hole_masses_by_direction_mₑ": {"along b": 2.1, "along c": 2.1, "along a": 10}, "hole_density_of_states_mass_mₑ": 2.7, "effective_density_of_valence_states_at_300_K_per_cm3": 1.1e+20, "valence_top_at": "Γ", "distance_to_the_next_valence_band_eV": 0.0}, "structure": {"cell": {"a": 4.814, "b": 7.849, "c": 11.309}, "sites": [["La", "4a", 0.0033, 0.0592, 0.1686], ["Si", "4a", 0.0092, 0.1624, 0.8404], ["Si", "4a", 0.0195, 0.2936, 0.5834], ["Si", "4a", 0.0184, 0.4675, 0.0414], ["N", "4a", 0.0388, 0.3421, 0.9218], ["N", "4a", 0.1578, 0.2071, 0.7068], ["N", "4a", 0.1674, 0.3896, 0.1667], ["N", "4a", 0.1793, 0.9826, 0.9082], ["N", "4a", 0.1962, 0.6517, 0.9925]], "relaxed_in": "r²SCAN", "starting_structure": "a calculated one from the Materials Project"}, "ground_state": {"method": "r²SCAN", "program": "dft", "energy_above_hull_meV_per_atom": 0, "magnetic_order": "none"}, "notes_on_the_results": {"notes": ["Two bands meet at the conduction bottom."]}, "run_times": {"this_property": ["r²SCAN single point with band energies, 5 runs (36 atoms, 24 k-points): from 16 s (bands at 32 k-points) to 2.7 min (bands at 320 k-points) on 16 vCPUs, summing to 8.0 min.", "BoltzTraP2, band interpolation and Boltzmann transport (36 atoms, 21 bands, 365 irreducible k-points): 7 s on 4 vCPUs (Intel Xeon).", "Together these used 2.1 vCPU-hours."]}}